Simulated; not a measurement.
{"formula": "Pr2SbO5F", "space_group": "P2_1/c", "property": "Bader charges", "method": {"name": "r²SCAN, with Bader's analysis of the density", "program": "our DFT code", "known_error": "In our tests on ten compounds of lanthanides with 4f in the core, our DFT code's charge on the lanthanide was 0.03 to 0.08 e higher than VASP's, and no other element's differed by more."}, "notes": ["A Bader charge is not an oxidation state: in a salt it's usually smaller, and in an alloy it also counts how the atoms share the space.", "Our own script averages the atoms' charges, and gives any maximum of the density on a bond between two like atoms of a non-metal or metalloid to those atoms.", "The values leave out spin–orbit coupling.", "The remaining notes are on the crystal's structure and ground state.", "Pr is calculated as trivalent, with its 4f electrons held in the core, so their moment and levels are left out. Its PAW file is pslibrary's, regenerated with an added f projector that was set by agreement with VASP.", "Pr's filled 4f level can really lie above the anions' bands, and narrow the gap greatly.", "The gap in r²SCAN is usually too narrow, unless a real 4f level lies inside it.", "The ground state's values with spin–orbit coupling are our DFT code's without it, plus the changes that VASP finds in r²SCAN, since our DFT code can't add it with our PAW files that hold 4f electrons in the core."], "structure": {"cell": {"a": 7.041, "b": 6.637, "c": 11.98, "beta": 122.08}, "sites": [["Pr", "4e", 0.0302, 0.2194, 0.4116], ["Pr", "4e", 0.4106, 0.0909, 0.2856], ["Sb", "4e", 0.2891, 0.6465, 0.4278], ["O", "4e", 0.0126, 0.0688, 0.2129], ["O", "4e", 0.2295, 0.5479, 0.5622], ["O", "4e", 0.2719, 0.5809, 0.9793], ["O", "4e", 0.35, 0.7341, 0.292], ["O", "4e", 0.3772, 0.1504, 0.9264], ["F", "4e", 0.2206, 0.1163, 0.6441]], "relaxed_in": "r²SCAN", "starting_structure": "a calculated one from the Materials Project"}, "values": {"mean_charges_e": {"Pr": 2.29, "Sb": 3.03, "O": -1.36, "F": -0.84}, "mean_basin_volumes_Å3": {"Pr": 16.3, "Sb": 9.0, "O": 13.0, "F": 12.3}}, "ground_state": {"method": "r²SCAN", "program": "our DFT code", "energy_above_hull_meV_per_atom": 0, "magnetic_order_without_4f_moments": "none"}, "notes_on_the_results": {"notes": ["The remaining notes are on the crystal's structure and ground state.", "The crystal's relaxation began in space group P2_1 with 36 atoms in the primitive cell, and ended within 0.03 Å of the higher symmetry of space group P2_1/c."]}, "run_times": {"this_property": ["Our DFT code, r²SCAN single point with Bader charges (36 atoms, 90 k-points): 58 s on 16 vCPUs (AMD EPYC)."]}}